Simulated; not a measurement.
{"material": "amorphous Fe₆₃B₁₄Co₁₃Ti₁₀", "nominal_atomic_percent": {"B": 14.0, "Co": 13.0, "Fe": 63.0, "Ti": 10.0}, "how_its_cells_were_made": "The learned potential PET-OMat-S 1.0 cooled 4 melts of about 100 atoms (starting temperature 2600 to 2800 K) at 72 to 78 K/ps, with its pressure corrected to DFT's, to 45% of their starting temperature, and then to 300 K in a few ps. VASP, in r²SCAN at one k-point, with collinear spin from a ferromagnetic start, then relaxed each glass's atoms and volume at 0 K. So fast a quench leaves more disorder than a real glass has, and the composition may really crystallise or unmix.", "cell": "Number 4 of 4. One cell's values scatter about the glass's.", "atoms_in_the_cell": {"B": 15, "Co": 13, "Fe": 64, "Ti": 10}, "structure": {"method": "A learned potential's quench, relaxed in r²SCAN by VASP.", "cubic_cell_side_angstrom": 10.488, "positions_angstrom": {"B": [[6.08, 5.55, 2.66], [3.9, 5.78, 7.41], [4.14, 3.37, 1.71], [8.98, 6.52, 1.96], [3.51, 7.29, 4.84], [0.16, 5.55, 8.74], [0.51, 9.96, 5.86], [5.82, 8.33, 6.75], [6.5, 1.28, 2.35], [4.68, 8.52, 2.02], [5.98, 1.29, 9.56], [5.77, 5.83, 9.99], [4.46, 9.22, 7.61], [3.06, 1.86, 8.51], [8.97, 1.81, 4.79]], "Co": [[9.52, 5.84, 0.05], [5.02, 7.12, 3.38], [8.7, 0.21, 6.04], [4.13, 0.31, 9.27], [6.94, 2.08, 6.31], [6.79, 5.64, 4.49], [7.94, 10.09, 2.38], [3.1, 8.62, 3.27], [2.77, 5.45, 5.73], [4.62, 5.33, 1.26], [0.5, 2.77, 0.78], [10.12, 10.4, 7.83], [0.62, 9.49, 9.78]], "Fe": [[4.65, 2.0, 3.22], [6.35, 3.47, 1.91], [7.51, 6.76, 6.79], [6.01, 9.61, 8.86], [7.1, 7.67, 2.37], [2.48, 1.79, 2.0], [5.53, 4.8, 8.09], [4.57, 4.5, 3.54], [1.06, 8.51, 7.5], [7.15, 0.68, 4.3], [3.14, 3.98, 8.11], [9.93, 3.75, 9.24], [3.07, 8.61, 9.34], [9.4, 8.15, 0.76], [7.63, 0.77, 8.25], [9.55, 1.5, 9.71], [5.34, 7.2, 8.38], [1.01, 2.07, 8.36], [4.84, 1.49, 0.86], [7.79, 8.96, 7.52], [7.43, 1.46, 0.46], [4.73, 3.87, 5.88], [0.81, 4.96, 4.17], [3.27, 7.7, 6.88], [9.28, 3.83, 5.03], [0.38, 2.46, 3.49], [7.61, 5.36, 9.11], [1.95, 0.85, 10.19], [5.05, 7.67, 0.24], [8.56, 9.82, 9.89], [4.64, 1.31, 5.39], [9.74, 4.43, 2.27], [1.87, 6.22, 7.98], [5.18, 6.48, 5.85], [8.63, 2.07, 2.62], [7.25, 5.71, 1.04], [1.46, 4.79, 10.22], [9.53, 8.43, 5.92], [0.6, 6.49, 2.1], [5.25, 10.09, 3.27], [2.62, 3.22, 4.29], [7.46, 3.04, 8.7], [3.11, 3.02, 10.35], [3.6, 5.86, 9.61], [3.36, 9.96, 1.19], [0.16, 6.35, 6.28], [2.09, 4.22, 2.02], [0.51, 1.55, 5.75], [5.06, 2.21, 7.87], [9.49, 8.37, 3.08], [2.78, 6.02, 3.43], [2.95, 7.15, 1.27], [2.79, 2.32, 6.47], [7.15, 4.38, 6.47], [9.22, 2.39, 7.15], [9.15, 5.0, 7.4], [1.11, 7.21, 10.1], [1.2, 8.9, 1.86], [8.33, 3.56, 0.46], [9.89, 10.47, 4.05], [4.35, 9.13, 5.3], [5.62, 3.67, 10.2], [7.32, 7.63, 9.88], [6.11, 10.37, 6.48]], "Ti": [[6.89, 3.15, 4.16], [0.89, 3.96, 6.67], [10.23, 0.38, 1.5], [9.08, 6.26, 4.29], [1.25, 7.98, 4.7], [7.13, 8.59, 4.77], [6.2, 9.79, 0.79], [2.47, 10.47, 7.17], [2.34, 0.38, 4.14], [9.54, 7.57, 8.54]]}}, "density": {"method": "The volume that VASP's r²SCAN gave after the learned potential's quench.", "known_error": "Against 31 measured amorphous metals it was 3% high on average, and its root-mean-square error in a change was 9%.", "g_per_cm3": 7.17}}